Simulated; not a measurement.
{"formula": "Sr6Al7O16F", "space_group": "I-42d", "property": "point defect", "of": {"defect": "N on O's site", "site": ["O", "16e", 0.0378, 0.2021, 0.7262]}, "method": {"name": "HSE06 supercell at one k-point, with the atoms held where r²SCAN left them after a search in PBEsol, and corrected for its size", "program": "VASP 6.6.1, with our DFT code for the band gap and the permittivities, and pydefect 0.10.1 for the correction"}, "notes": ["Each charge's spin was chosen at a k-point that splits degenerate levels, and in PBEsol unless another came close there, so a higher one may be the true one. Only the nearest neighbours are listed, so longer bonds may be left out.", "The remaining notes are on the crystal's structure and ground state.", "The gap in r²SCAN is typically 20 to 30% too narrow, by our tests."], "caution": "Some of these results are doubtful; see the notes after them.", "values": {"host_band_gap_eV": 5.26, "stable_charges": [1, 0, -1], "transition_levels": [{"charges": "+1/0", "above_valence_band_eV": 1.18, "below_conduction_band_eV": 4.08}, {"charges": "0/-1", "above_valence_band_eV": 2.74, "below_conduction_band_eV": 2.52}]}, "structure": {"cell": {"a": 12.376, "c": 12.187}, "sites": [["Sr", "8c", 0, 0, 0.2993], ["Sr", "8d", 0.1057, 0.25, 0.125], ["Sr", "8d", 0.6403, 0.25, 0.125], ["Al", "4a", 0, 0, 0], ["Al", "8d", 0.3731, 0.25, 0.125], ["Al", "16e", 0.0163, 0.7301, 0.392], ["O", "16e", 0.0378, 0.2021, 0.7262], ["O", "16e", 0.048, 0.6021, 0.3373], ["O", "16e", 0.0669, 0.1907, 0.3119], ["O", "16e", 0.1474, 0.7153, 0.8309], ["F", "4b", 0, 0, 0.5]], "relaxed_in": "r²SCAN", "starting_structure": "a guess, made by putting other elements into another crystal's structure, and relaxing or resizing it with learned potentials"}, "ground_state": {"method": "r²SCAN", "program": "our DFT code", "energy_above_hull_meV_per_atom": 1, "magnetic_order": "none"}, "notes_on_the_results": {"notes": ["Charges from +1 to −1 were calculated, in a supercell of 60 atoms whose images lie 10.7 Å apart. There, at one mean-value k-point, away from Γ, VASP relaxed twelve defect structures with PBEsol, and then, with r²SCAN, the best at each charge that the defect held. A relaxation stops, often at its first step in the second functional, once it is predicted to gain under 4 meV more in the first or 8 meV in the second, and that gain is counted. One that runs out of steps may have up to 50 meV left. The size correction (after Kumagai and Oba) uses a static permittivity of 9.0 to 9.4 by axis. Of three sites it is on the one that is lowest at a charge of −1, by 0.01 and 0.70 eV in PBEsol. Its other charges were started only there, and on another site its levels may differ. Of the four sites that O has, only three were calculated.", "VASP then ran HSE06 on three of the defect's structures and on the perfect cell, with the atoms held. Those are the states that were stable in r²SCAN or might become so, and the hybrid hasn't tested any other charge. The valence-band top is the perfect cell's highest level, moved by r²SCAN's step from its k-point to the true top, and the gap of 5.3 eV is HSE06's by our DFT code.", "As the Fermi level rises through the gap, the defect's charge goes from +1 to 0, then −1. (+1/0) lies 1.18 eV above the valence-band top and 4.08 eV below the conduction-band bottom. (0/−1) lies 2.74 eV above the valence-band top and 2.52 eV below the conduction-band bottom.", "Counting from the valence-band top, the study from r²SCAN's energies, in the same gap, has (+1/0) at 1.25 eV; (0/−1) at 2.75 eV.", "At a charge of −1, it has 2 Al at 1.78 Å and 2 Sr at 2.57 Å, where O had 2 Al at 1.77 Å and 2 Sr at 2.56 to 2.59 Å. At a charge of 0, with one unpaired electron and 85% of the atoms' spin on one N, it has 2 Al at 1.85 Å and 2 Sr at 2.70 to 2.73 Å, where O had 2 Al at 1.77 Å and 2 Sr at 2.56 to 2.59 Å. At a charge of +1, with two unpaired electrons and 78% of the atoms' spin on one N, it has 2 Al at 1.90 Å, where O had 2 Al at 1.77 Å and 2 Sr at 2.56 to 2.59 Å (of which 2 Sr are now 2.89 to 2.96 Å away), and lies 0.3 Å off the site.", "At a charge of +1 at least one starting structure didn't settle, or rearranged the whole cell, and is left out.", "In the study in r²SCAN, the last hole at a charge of +1 is bound hardly more deeply, if at all, than one that traps itself in the perfect crystal, which gains 1.22 eV with its self-interaction avoided. So it may belong or pass to the host, and that charge may not be stable. HSE06 often makes so wide a gap too narrow, by a few tenths of an eV or, in the widest, by over 2 eV, so levels may lie further from one edge or both than is given, and one just inside the true gap may be missed."], "on_the_method": {"known_error": "Only two deep acceptors' levels were checked, which were 0.06 and 0.13 eV deeper than measured."}}, "run_times": {"this_property": ["Our DFT code, r²SCAN single point (60 atoms, 16 k-points): 46 s on 4 vCPUs (Intel Xeon).", "Our DFT code, HSE06 single point (60 atoms, 2×2×2 k-mesh): 3.4 min on 32 vCPUs (Intel Xeon).", "Our DFT code, r²SCAN single point with band energies (60 atoms, 3×3×3 k-mesh, bands at 4 k-points): 20 s on 16 vCPUs (Intel Xeon).", "Our DFT code, r²SCAN DFPT Γ-point phonons, permittivity and Born charges with their ground state (60 atoms, 16 k-points, further k-points of its own for the field's response): 4.0 min on 16 vCPUs (Intel Xeon).", "pydefect, finite-size charge corrections, 13 runs: 1 to 4 s each on 4 vCPUs, summing to 38 s.", "Its runs, timed or not, include those on the perfect crystal, and the semilocal search for the defect's structures."]}}